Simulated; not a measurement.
{"formula": "Ta6CN2", "space_group": "P-31m", "property": "surface energy and work function", "of": {"face": "(0 0 0 1)", "termination": "half a plane of N, with 3 Ta at 1.25 Å beneath it as cut"}, "method": {"name": "r²SCAN on a slab", "program": "dft", "known_error": "In our r²SCAN tests, work functions were 0.2 eV too low on average and up to 0.7 (37 faces of 16 crystals), and five elements' mean surface energies within 21% of measurement; compounds' are untested."}, "notes": ["The surface stress is rough: in our test on one face of a metal, it went from 0.8 to 1.9 N/m with the mesh and the thickness.", "The cut leaves half of one plane on each side, and a face that ends in a whole plane can have very different values.", "The cut breaks 36.7 Ta–Ta (3.05 to 3.06 Å) and 24.5 Ta–N (2.16 Å) bonds per nm², for the two new faces together.", "The slab is bare and stoichiometric. A learned potential (PET-OMat) chose its cut and starting positions, from which r²SCAN relaxed it. A reconstruction may have been missed, and no other thickness was tried.", "The values leave out spin–orbit coupling."], "values": {"surface_energy_J_per_m2": 2.93, "work_function_eV": 4.8, "tensile_surface_stress_averaged_over_directions_N_per_m": 0.9, "outer_atoms_move_out_from_slab_middle_A": {"N": -0.32}}, "structure": {"cell": {"a": 5.318, "c": 4.937}, "sites": [["Ta", "6k", 0.3347, 0, 0.2477], ["C", "1a", 0, 0, 0], ["N", "2d", "1/3", "2/3", 0.5]], "relaxed_in": "r²SCAN", "starting_structure": "a calculated one, made by putting other elements into a structure from the Materials Project or the Crystallography Open Database and relaxing it with the learned potential PET-OMat", "slab": {"atoms": 54, "thickness_A": 14.8, "surface_cell": {"a": 5.32, "b": 9.21, "gamma": 90.0}}}, "ground_state": {"method": "r²SCAN", "program": "dft", "energy_above_hull_meV_per_atom": 21, "magnetic_order": "none"}, "notes_on_the_results": {"notes": ["Another cut of this face gives 3.02 J/m², as the mean of its two sides.", "The remaining notes are on the crystal's structure and ground state.", "The crystal lies 21 meV per atom above another structure of this formula, one from our own calculations in space group P312."]}, "run_times": {"this_property": ["The learned potential PET-OMat, first guess at the structure, which DFT may not use (9 atoms): 13 s on 4 vCPUs (AMD EPYC).", "The learned potential PET-OMat, screening and relaxations of candidate slabs, 3 runs (at most 112 atoms): from 46 s (1 face) to 6.3 min (12 faces) on 16 vCPUs, summing to 8.1 min.", "r²SCAN relaxation in a fixed cell (27 atoms, 56 k-points, cell with vacuum, 6 steps): 2.4 min on 4 vCPUs (Intel Xeon Platinum 8488C).", "r²SCAN relaxation in a fixed cell (27 atoms, 49 k-points, cell with vacuum, 6 steps): 15 s on 16 vCPUs (AMD EPYC).", "r²SCAN relaxation in a fixed cell (54 atoms, 28 k-points, cell with vacuum, 6 steps): 4 s on one H100 GPU.", "r²SCAN single point, 4 runs: from 95 s (9 atoms, 1,815 k-points) to 4.3 min (27 atoms, 121 k-points, cell with vacuum) on 4 vCPUs (Intel Xeon), summing to 10 min.", "r²SCAN single point, 3 runs: from 6 s (9 atoms, 1,694 k-points) to 79 s (54 atoms, 66 k-points, cell with vacuum) on 16 vCPUs, summing to 1.7 min.", "r²SCAN relaxation in a fixed cell (36 atoms, 35 k-points, cell with vacuum, 7 steps): 77 s on 16 vCPUs (AMD EPYC).", "r²SCAN single point (36 atoms, 88 k-points, cell with vacuum): 89 s on 16 vCPUs (AMD EPYC).", "Together these used 4.3 vCPU-hours and 4 s of an H100.", "These runs were for 4 cuts of its faces together."]}}